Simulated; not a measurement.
{"formula": "Ti3MnAl3Ge2", "space_group": "P-62m", "property": "electric field gradients and quadrupole couplings", "method": {"name": "r²SCAN", "program": "dft", "known_error": "In our tests on 74 crystals, none a known magnet or with a U, 83 quadrupole couplings lay typically 10% from the measured ones, but small ones can be far off, and in four salts with nearly degenerate d orbitals Fe's Mössbauer splittings were mostly 1.6 to 3 times too large."}, "notes": ["The gradients are for atoms at rest. Vzz is the tensor's principal value of largest size. A coupling is the size of eQVzz/h, for the isotope's tabulated quadrupole moment Q (Stone, IAEA, INDC(NDS)-0833, 2021).", "The gradients are those of the magnetic state, whose order, uneven filling of the orbitals or slight distortion can give a site a gradient or an asymmetry that the structure's symmetry forbids. Where it makes a site's atoms differ, the largest is given. An NQR line leaves out the hyperfine field of that order, which would split it.", "The remaining notes are on the crystal's structure and ground state.", "r²SCAN can give a metal moments that are too large, or that the real one lacks, and can choose the wrong order."], "caution": "Some of these results are doubtful; see the notes after them.", "structure": {"cell": {"a": 6.456, "c": 3.858}, "sites": [["Ti", "3f", 0.4006, 0, 0], ["Mn", "1a", 0, 0, 0], ["Al", "3g", 0.7617, 0, 0.5], ["Ge", "2d", "1/3", "2/3", 0.5]], "relaxed_in": "r²SCAN", "starting_structure": "a calculated one from the Alexandria database"}, "values": {"sites": {"Ti": {"Vzz_1e21_V_per_m2": -2.6, "asymmetry": 0.46, "isotope": "49Ti", "quadrupole_coupling_size_MHz": 15.5, "highest_NQR_line_MHz": 3.25}, "Mn": {"Vzz_1e21_V_per_m2": -0.7, "asymmetry": 0.0, "isotope": "55Mn", "quadrupole_coupling_size_MHz": 5.56, "highest_NQR_line_MHz": 1.67}, "Al": {"Vzz_1e21_V_per_m2": -2.25, "asymmetry": 0.29, "Vzz_axis": "along c", "isotope": "27Al", "quadrupole_coupling_size_MHz": 7.97, "highest_NQR_line_MHz": 2.35}, "Ge": {"Vzz_1e21_V_per_m2": -2.64, "asymmetry": 0.0, "isotope": "73Ge", "quadrupole_coupling_size_MHz": 12.5, "highest_NQR_line_MHz": 2.08}}}, "ground_state": {"method": "r²SCAN", "program": "dft", "energy_above_hull_meV_per_atom": 121, "magnetic_order": "antiferromagnetic"}, "notes_on_the_results": {"notes": ["By Löwdin's projections, Al's p orbital along the axis of Vzz holds 0.97 electrons, and the two across it 0.72 each on average. These counts move charge from anions to cations, so they compare only between sites with like neighbours, and to about 0.03 electron. In our tests such counts followed large changes of a gradient, but not always those of about 10%.", "At Ti, Mn and Ge, a coarser mesh of k-points may change the gradient by up to a quarter, or by 0.04 × 10²¹ V/m² where it is small."]}, "run_times": {"this_property": ["r²SCAN single point with electric field gradients, 2 runs (18 atoms, spin-polarised): 34 s (448 k-points) and 56 s (900 k-points) on 16 vCPUs (AMD EPYC).", "r²SCAN single point (18 atoms, 448 k-points, spin-polarised): 37 s on 16 vCPUs (AMD EPYC).", "Together these used 34 vCPU-minutes."]}}